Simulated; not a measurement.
{"title": "On LaF₃(0001), one La atom takes 2 hfac in exchange for the surface's halide", "sort": "ligand exchange", "process": "A model of a step in thermal atomic layer etching. Materials and reagents are varied systematically, so this pair needn't be a known or workable etch.", "surface": "LaF₃(0001). The reacting atom is one of the top La atoms, chosen for its low coordination. It starts with 9 F as neighbours, of which no F is terminal.", "notation": "Each energy is that of its equation's right side less the left, so it's negative where energy is released. What isn't in square brackets is a gas. hfac is hexafluoroacetylacetonate.", "series": [{"series": "On fluorides and fluorinated surfaces, a metal atom takes 2 hfac in exchange for the surface's halide", "what_changes": "the surface", "here": "LaF₃(0001)"}, {"series": "On LaF₃(0001), one La atom takes 2 of an anionic ligand in exchange for the surface's halide", "what_changes": "the ligand", "here": "hfac"}, {"series": "On LaF₃(0001), one La atom takes one hfac after another", "what_changes": "their number", "here": 2}], "method": {"slab": "The slab was cut from the crystal, at r²SCAN+rVV10's lattice, as a stoichiometric and nonpolar one whose ending the learned potential PET-MAD chose. Both its sides were relaxed in r²SCAN+rVV10 before its lowest atoms were held. For this record DFT relaxed all but the 24 held atoms of the slab's 108 (La₂₇F₈₁), in a periodic cell of 12.39 by 12.39 Å at 60° (1.33 nm²) that is 30 Å high.", "dft": "Plane-wave PAW DFT in our DFT code, with a cutoff of 570 eV (around which the plane waves fade out), the Γ point alone, Gaussian smearing of 0.02 eV and a dipole correction. Each gas is one molecule in a box, at the same cutoff. Structures were converged on r²SCAN+rVV10's own forces, to 0.03 eV/Å unless a doubt says otherwise, by our optimiser, in which a learned potential only chooses the next point. Each energy is then a single point with a search for lower electronic states, magnetic ones included. The values in HSE06-D3(BJ), rev-vdW-DF2, RPBE and ωB97M-V are such single points on r²SCAN+rVV10's structures, and not those methods' own minima or saddles. RPBE has no dispersion term, so can put a state that dispersion binds, as it does a large adsorbed molecule, far too high.", "search": "Each changed surface was searched with the potential PET-MAD-S 1.6, learned from r²SCAN without spin, with D3(BJ) added, in 144 to 480 relaxations from random starts, short hot dynamics, ligands placed anew and hops of anions. Only forms in which every ligand is whole and bonded to the reacting atom, and no other metal atom has moved by over 1.6 Å, were counted. Those counts include a deeper search, from new starts and with more moves of anions, for the surface with 2 hfac on its La atom and 2 F fewer and the surface without its La atom and 3 F. The vacancy was also searched without the limit on moves, which gained 0.1 eV at most. Molecules' shapes and spins were searched with the learned potential OrbMol-v2. DFT relaxed the lowest one or few of each, and its own lowest is given. A lower form may exist.", "crystal": "The bulk crystal is LaF₃ in the space group P-3c1, relaxed in r²SCAN+rVV10, with a 4×4×3 mesh of k-points."}, "known_errors": ["This sort missed our check against the temperatures at which chlorosilanes and TiCl₄ begin to etch fluoride powders, which tests only an order. Over 17 cases, the energy of an atom's whole removal from one flat face in r²SCAN+rVV10 put 28 of 38 like pairs (74%) in the measured order, where the mark was 75% and chance gives 50%. Those cases rest on seven slabs, and no other ligand or sort of surface was tested.", "A search with twice the effort and another seed led DFT to a form of one of the changed surfaces over 0.1 eV lower in 11 of 46 repeated cases (by up to 1.33 eV). Those repeats were made without any deeper search. On halides, slabs with 1.5 to 2.1 times the atoms changed 12 cases' energies by 0.076 eV on average (2.1% of their mean size), and by at most 0.22. VASP, on the same structures and where it found the same total moments, changed 26 cases' energies by 0.035 eV on average (1.3% of their mean size), and by at most 0.18. A finer k-mesh changed 24 cases' energies by 0.007 eV on average (0.2% of their mean size), and by at most 0.08.", "With two or more ligands on the atom, one search alone can miss a far lower form. ", "Molecules and crystals passed our check of the changes between like cases, against measured or tabulated enthalpies, which include the vibrations that these energies lack. r²SCAN+rVV10's mean errors, with their shares of the enthalpies' mean size, were 0.17 eV (5%) for 19 sublimations of halides, 0.10 eV (9%) for 13 gaseous dimers and adducts, 0.31 eV (33%) for 9 gas reactions that each exchange two to four F for Cl (half of it from InF₃ alone) and 0.33 eV (35%) for 4 reactions that form gaseous acetylacetonates. In the first two groups its values mostly lie above the enthalpies. On r²SCAN+rVV10's structures the four shares were 4, 8, 50 and 52% in HSE06-D3(BJ); 11, 10, 39 and 46% in rev-vdW-DF2; 43, 42, 41 and 53% in RPBE; 4, 5, 35 and 24% in ωB97M-V.", "Energies are electronic ones, extrapolated to no smearing, with no zero-point, thermal or entropy terms and no spin–orbit coupling. They hold for this slab and coverage, and the slab's size wasn't varied for this case.", "These are differences between minima. No barrier was calculated, nor any decomposition of the ligands, and each gas is the one written molecule, though some would condense or form larger ones."], "values": [{"quantity": "energy to take up the last ligand from its acid", "definition": "[the surface with 1 hfac on its La atom and 1 F fewer] + Hhfac → [the surface with 2 hfac on its La atom and 2 F fewer] + HF", "eV": {"r²SCAN+rVV10": -0.32, "HSE06-D3(BJ)": -0.01, "rev-vdW-DF2": 0.04, "RPBE": 1.71, "ωB97M-V": -0.45}, "agreement": "The 4 methods with dispersion disagree on the sign, and span 0.49 eV, or 153% of r²SCAN+rVV10's value. RPBE, without dispersion, has the opposite sign to r²SCAN+rVV10."}, {"quantity": "energy for the atom to leave with its ligands", "definition": "[the surface with 2 hfac on its La atom and 2 F fewer] → [the surface without its La atom and 3 F] + LaF(hfac)₂", "eV": {"r²SCAN+rVV10": 6.06, "HSE06-D3(BJ)": 5.25, "rev-vdW-DF2": 4.71, "RPBE": 0.24, "ωB97M-V": 6.3}, "agreement": "The 4 methods with dispersion agree on the sign, and span 1.59 eV, or 26% of r²SCAN+rVV10's value. RPBE, without dispersion, has the same sign as r²SCAN+rVV10."}, {"quantity": "energy for the atom to leave as its plain halide", "definition": "[the starting surface] → [the surface without its La atom and 3 F] + LaF₃", "eV": {"r²SCAN+rVV10": 6.3, "HSE06-D3(BJ)": 5.88, "rev-vdW-DF2": 5.32, "RPBE": 3.04, "ωB97M-V": 6.5}, "agreement": "The 4 methods with dispersion agree on the sign, and span 1.18 eV, or 19% of r²SCAN+rVV10's value. RPBE, without dispersion, has the same sign as r²SCAN+rVV10."}, {"quantity": "energy of the whole removal from this site", "definition": "[the starting surface] + 2 Hhfac → [the surface without its La atom and 3 F] + LaF(hfac)₂ + 2 HF", "eV": {"r²SCAN+rVV10": 5.39, "HSE06-D3(BJ)": 4.86, "rev-vdW-DF2": 4.57, "RPBE": 2.55, "ωB97M-V": 5.41}, "agreement": "The 4 methods with dispersion agree on the sign, and span 0.84 eV, or 16% of r²SCAN+rVV10's value. RPBE, without dispersion, has the same sign as r²SCAN+rVV10."}, {"quantity": "energy of the whole removal from the bulk crystal", "definition": "[one La atom's share of the bulk crystal] + 2 Hhfac → LaF(hfac)₂ + 2 HF", "eV": {"r²SCAN+rVV10": 3.66, "HSE06-D3(BJ)": 3.39, "rev-vdW-DF2": 3.18, "RPBE": 1.89, "ωB97M-V": 3.65}, "agreement": "The 4 methods with dispersion agree on the sign, and span 0.48 eV, or 13% of r²SCAN+rVV10's value. RPBE, without dispersion, has the same sign as r²SCAN+rVV10."}], "notes": ["In the search for the surface with 2 hfac on its La atom and 2 F fewer, the learned potential met a form 0.21 eV below its own lowest, in which a ligand was no longer bonded to the reacting atom, and which DFT didn't calculate. That form was passed over, so the state may be metastable."], "states": {"about": "All of these are r²SCAN+rVV10's, unless a key names another method. An atom's number is its place in the cell, and a bonded neighbour is any atom within about 1.3 times the sum of the covalent radii. A slab's gap and edges are those of the whole thin slab at its k-points, surface states and underside included, so they aren't the material's own. Where a molecule has no bound empty level, its LUMO is a state of its box. The dipole is the whole cell's, and is positive where its positive end is on top. Numbers differ from state to state. Positions are those of the reacting atom, its ligands and their bonded neighbours, or of the atoms around a vacancy, with the vacuum along +z.", "each": [{"state": "the starting surface", "formula": "La₂₇F₈₁", "bonded_neighbours_Å": {"La27": "9 F at 2.37 to 2.97"}, "bonds_that_tie_it_to_the_surface_Å": {"La27": [2.37, 2.41, 2.42, 2.43, 2.48, 2.49, 2.51, 2.59, 2.97]}, "bader_charges_e": {"La27": 2.39}, "gap_eV": {"r²SCAN+rVV10": 6.93, "HSE06-D3(BJ)": 9.03}, "band_edges_from_the_vacuum_eV": {"r²SCAN+rVV10": {"highest_filled": -8.97, "lowest_empty": -2.04}, "HSE06-D3(BJ)": {"highest_filled": -10.04, "lowest_empty": -1.01}}, "dipole_e_Å": 0.01, "positions_Å": "La27 4.07 2.27 14.47; F65 6.55 1.16 13.26; F75 4.26 2.13 12.07; F83 3.93 4.47 13.26; F84 1.91 1.52 13.26; F85 4.13 0.00 13.67; F86 2.06 3.58 15.10; F87 6.19 3.58 14.66; F98 5.65 0.96 15.67; F99 2.54 0.83 15.67"}, {"state": "the surface with 1 hfac on its La atom and 1 F fewer", "formula": "La₂₇C₅HO₂F₈₆", "other_starts_relaxed_by_dft_lie_higher_by_eV": [0.03, 0.03, 0.24], "bonded_neighbours_Å": {"La27": "8 F at 2.41 to 2.90, O120 2.47, O108 2.67"}, "bonds_that_tie_it_to_the_surface_Å": {"La27": [2.41, 2.43, 2.45, 2.48, 2.51, 2.51, 2.64, 2.9]}, "ligands'_bonds_to_metal_atoms_Å": ["hfac: O108–La14 2.66, O108–La27 2.67, F112–La14 2.75, O120–La27 2.47"], "rise_from_its_starting_place_Å": 0.05, "bader_charges_e": {"La27": 2.39, "O108": -1.25, "O120": -1.19, "sum over the ligands": -0.8}, "gap_eV": {"r²SCAN+rVV10": 3.48, "HSE06-D3(BJ)": 4.34}, "dipole_e_Å": -0.03}, {"state": "the surface with 2 hfac on its La atom and 2 F fewer", "formula": "La₂₇C₁₀H₂O₄F₉₁", "other_starts_relaxed_by_dft_lie_higher_by_eV": [0.01, 0.04, 0.11], "bonded_neighbours_Å": {"La27": "9 F at 2.39 to 2.93, O119 2.73, O133 2.77, O121 2.94"}, "bonds_that_tie_it_to_the_surface_Å": {"La27": [2.39, 2.4, 2.44, 2.46, 2.5, 2.58, 2.8, 2.93]}, "ligands'_bonds_to_metal_atoms_Å": ["hfac: O107–La14 2.50, F110–La3 2.87, F118–La27 2.84, O119–La14 2.73, O119–La27 2.73", "hfac: O121–La19 2.96, O121–La22 2.87, O121–La27 2.94, F130–La7 2.82, O133–La7 2.74, O133–La27 2.77"], "rise_from_its_starting_place_Å": 0.01, "bader_charges_e": {"La27": 2.39, "O107": -1.2, "O119": -1.23, "O121": -1.23, "O133": -1.25, "sum over the ligands": -1.65}, "gap_eV": {"r²SCAN+rVV10": 3.25, "HSE06-D3(BJ)": 4.1}, "band_edges_from_the_vacuum_eV": {"r²SCAN+rVV10": {"highest_filled": -7.1, "lowest_empty": -3.85}, "HSE06-D3(BJ)": {"highest_filled": -7.57, "lowest_empty": -3.48}}, "dipole_e_Å": 0.2, "positions_Å": "La3 -2.12 -1.37 14.46; La7 6.31 -1.22 14.51; La14 2.20 -1.19 14.53; La19 8.42 2.46 14.44; La22 6.13 6.00 14.49; La27 4.21 2.44 14.48; F74 4.28 2.03 12.12; F82 3.62 4.38 13.13; F83 2.05 1.41 13.52; F84 4.24 0.01 14.12; F85 2.04 3.44 15.19; F86 6.15 3.62 13.70; F96 4.15 5.06 15.47; F97 6.56 1.04 13.43; O107 1.13 -1.33 16.79; C108 0.56 -0.49 17.50; C109 -0.77 -0.94 18.14; F110 -1.78 -0.74 17.23; F111 -1.10 -0.22 19.22; F112 -0.76 -2.22 18.48; C113 1.00 0.81 17.78; C114 2.16 1.32 17.21; C115 2.77 2.54 17.93; F116 3.23 2.18 19.13; F117 1.89 3.53 18.10; F118 3.82 3.03 17.24; O119 2.78 0.88 16.20; H120 0.51 1.38 18.56; O121 6.31 3.66 16.14; C122 6.65 3.47 17.32; C123 7.00 4.71 18.16; F124 8.23 4.65 18.66; F125 6.13 4.83 19.18; F126 6.90 5.83 17.41; C127 6.72 2.22 17.96; C128 6.30 1.06 17.30; C129 6.29 -0.25 18.10; F130 6.69 -1.28 17.31; F131 5.03 -0.52 18.49; F132 7.07 -0.24 19.17; O133 5.87 0.95 16.12; H134 7.05 2.15 18.98"}, {"state": "Hhfac", "formula": "C₅H₂O₂F₆", "bonded_neighbours_Å": {"H1": "O14 1.01"}, "bader_charges_e": {"H1": 0.65, "O14": -1.16}}, {"state": "HF", "formula": "HF", "bonded_neighbours_Å": {"H1": "F2 0.92"}, "bader_charges_e": {"H1": 0.72, "F2": -0.72}}, {"state": "the surface without its La atom and 3 F", "formula": "La₂₆F₇₈", "other_starts_relaxed_by_dft_lie_higher_by_eV": [0.05, 0.15], "bonded_neighbours_Å": {"F82": "La15 2.37, La26 2.47, La14 2.67", "F73": "La25 2.37, La26 2.58, La24 2.66", "F81": "La5 2.45, La24 2.46, La22 2.61", "F94": "La7 2.43, La19 2.55, La25 2.61", "F84": "La19 2.33, La22 2.37", "F83": "La7 2.31, La14 2.42", "F95": "La14 2.32, La15 2.37", "La15": "8 F at 2.37 to 2.96"}, "gap_eV": {"r²SCAN+rVV10": 6.39, "HSE06-D3(BJ)": 8.53}, "dipole_e_Å": 0.2, "positions_Å": "La15 0.14 2.26 14.46; F73 4.30 2.24 11.92; F81 4.04 4.77 13.41; F82 2.01 1.29 13.35; F83 4.10 -0.75 15.29; F84 -5.83 3.83 15.07; F94 6.53 1.07 13.49; F95 1.17 0.60 15.81"}, {"state": "LaF(hfac)₂", "formula": "LaC₁₀H₂O₄F₁₃", "bonded_neighbours_Å": {"La1": "F2 2.08, O15 2.42, O17 2.42, O3 2.42, O29 2.42"}, "bader_charges_e": {"La1": 2.3, "F2": -0.73, "O3": -1.23, "O15": -1.23, "O17": -1.23, "O29": -1.23}, "homo_lumo_gap_eV": {"r²SCAN+rVV10": 3.31, "HSE06-D3(BJ)": 4.15}, "positions_Å": "La1 8.09 10.78 10.26; F2 6.23 10.38 9.40; O3 8.33 13.08 10.99; C4 8.39 13.69 12.08; C5 8.58 15.21 11.94; F6 7.57 15.73 11.23; F7 9.72 15.46 11.28; F8 8.64 15.84 13.11; C9 8.31 13.14 13.36; C10 8.12 11.77 13.56; C11 8.02 11.23 15.00; F12 6.85 10.61 15.17; F13 8.12 12.20 15.92; F14 9.00 10.35 15.21; O15 8.02 10.88 12.67; H16 8.37 13.79 14.22; O17 9.55 8.85 10.33; C18 10.60 8.48 9.76; C19 11.12 7.11 10.25; F20 10.19 6.17 10.05; F21 11.38 7.17 11.56; F22 12.24 6.73 9.62; C23 11.31 9.15 8.77; C24 10.88 10.39 8.28; C25 11.70 11.07 7.17; F26 10.94 11.27 6.09; F27 12.77 10.36 6.80; F28 12.13 12.27 7.60; O29 9.87 11.04 8.63; H30 12.21 8.71 8.36"}, {"state": "LaF₃", "formula": "LaF₃", "bonded_neighbours_Å": {"La1": "F2 2.10, F3 2.10, F4 2.10"}, "bader_charges_e": {"La1": 2.24, "F4": -0.75}}]}, "run_times": ["r²SCAN+rVV10 relaxation in our DFT code, with the learned potential PET-MAD choosing the steps, 15 runs (104 to 134 atoms): 36 to 249 s each on 16 vCPUs (AMD EPYC, Intel Xeon).", "r²SCAN+rVV10 single point in our DFT code, with a search for lower electronic states, 15 runs (104 to 134 atoms): 54 to 158 s each on 16 vCPUs (AMD EPYC, Intel Xeon).", "search for low forms with the learned potential PET-MAD and D3(BJ), 7 runs (104 to 134 atoms): 1,548 to 4,002 s each on 16 vCPUs (AMD EPYC, Intel Xeon).", "search for low forms with the learned potential PET-MAD and D3(BJ) (108 atoms): 1,878 s on 32 vCPUs (AMD EPYC).", "rev-vdW-DF2 single point in our DFT code, with a search for lower electronic states, 5 runs (104 to 134 atoms): 42 to 263 s each on 16 vCPUs (AMD EPYC, Intel Xeon).", "RPBE single point in our DFT code, with a search for lower electronic states, 5 runs (104 to 134 atoms): 34 to 96 s each on 16 vCPUs (AMD EPYC).", "HSE06-D3(BJ) single point in our DFT code, with a search for lower electronic states, 2 runs (104 to 108 atoms): 15 to 16 s each on one H100.", "ωB97M-V single point in our DFT code, with a search for lower electronic states, 5 runs (104 to 134 atoms): 33 to 52 s each on one H200.", "HSE06-D3(BJ) single point in our DFT code, with a search for lower electronic states, 3 runs (104 to 134 atoms): 16 to 23 s each on one H200.", "search for a molecule's low forms with the learned potential OrbMol-v2, 4 runs (2 to 30 atoms): 16 to 237 s each on 8 vCPUs (AMD EPYC).", "r²SCAN+rVV10 relaxation of a molecule in our DFT code, with the learned potential OrbMol-v2 choosing the steps, 4 runs (2 to 30 atoms): 12 to 145 s each on 16 vCPUs (AMD EPYC, Intel Xeon).", "r²SCAN+rVV10 single point of a molecule in our DFT code, with a search for lower electronic states, 2 runs (15 to 30 atoms): 29 to 115 s each on 16 vCPUs (AMD EPYC).", "rev-vdW-DF2 single point of a molecule in our DFT code, with a search for lower electronic states, 2 runs (15 to 30 atoms): 20 to 103 s each on 16 vCPUs (AMD EPYC).", "RPBE single point of a molecule in our DFT code, with a search for lower electronic states, 2 runs (15 to 30 atoms): 13 to 57 s each on 16 vCPUs (AMD EPYC).", "HSE06-D3(BJ) single point of a molecule in our DFT code, with a search for lower electronic states, 2 runs (15 to 30 atoms): 16 to 19 s each on one H200.", "ωB97M-V single point of a molecule in our DFT code, with a search for lower electronic states, 2 runs (15 to 30 atoms): 22 to 42 s each on one H200.", "r²SCAN+rVV10 single point of a molecule in our DFT code, with a search for lower electronic states, 2 runs (2 to 4 atoms): 30 to 32 s each on 8 vCPUs (AMD EPYC).", "rev-vdW-DF2 single point of a molecule in our DFT code, with a search for lower electronic states, 2 runs (2 to 4 atoms): 18 to 22 s each on 8 vCPUs (AMD EPYC).", "RPBE single point of a molecule in our DFT code, with a search for lower electronic states, 2 runs (2 to 4 atoms): 9 to 13 s each on 8 vCPUs (AMD EPYC).", "HSE06-D3(BJ) single point of a molecule in our DFT code, with a search for lower electronic states, 2 runs (2 to 4 atoms): 19 to 27 s each on 8 vCPUs (AMD EPYC).", "ωB97M-V single point of a molecule in our DFT code, with a search for lower electronic states, 2 runs (2 to 4 atoms): 66 to 84 s each on 8 vCPUs (AMD EPYC).", "r²SCAN+rVV10 single point of the bulk crystal in our DFT code, with a search for lower electronic states (24 atoms): 11 s on 16 vCPUs (AMD EPYC).", "rev-vdW-DF2 single point of the bulk crystal in our DFT code, with a search for lower electronic states (24 atoms): 9 s on 16 vCPUs (AMD EPYC).", "RPBE single point of the bulk crystal in our DFT code, with a search for lower electronic states (24 atoms): 9 s on 16 vCPUs (AMD EPYC).", "HSE06-D3(BJ) single point of the bulk crystal in our DFT code, with a search for lower electronic states (24 atoms): 364 s on 16 vCPUs (AMD EPYC).", "ωB97M-V single point of the bulk crystal in our DFT code, with a search for lower electronic states (24 atoms): 36 s on one H200."]}